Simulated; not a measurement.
{"formula": "Er2S3", "space_group": "P2_1/m", "property": "the band gap in LAK, TASK, mTASK or HLE17, semilocal stand-ins for a hybrid", "method": {"name": "a meta-GGA made for gaps, starting from the crystal as relaxed in r²SCAN", "program": "VASP 6.6.1", "settings": {"functional": "HLE17"}, "run_in": "HLE17", "in_general": "Each meta-GGA is self-consistent on the ground state's structure and magnetic order, without spin–orbit coupling. Against measured gaps, our mean signed errors for s–p semiconductors and for insulators over 4.5 eV were: TASK +0.1 and −0.5 eV, mTASK +0.4 and +0.5, LAK −0.2 and −2.4, HLE17 −0.3 and −1.7, and r²SCAN −0.6 and −2.5. All were low for oxides with empty d shells, and TASK averaged −0.7 in oxides and fluorides. VASP gives the levels, and our own scripts find the band edges. Any check in GPAW calls Libxc through a wrapper of our own for LAK and HLE17, and makes some of its PAW files afresh.", "caveats": ["HLE17's authors scaled its exchange and correlation empirically, partly to match semiconductors' measured band gaps, and this crystal may have been among those used.", "Our PAW files hold the 4f electrons of Er in the core, as those of a trivalent ion, so its 4f moments and levels are left out unless a method treats that shell by name."]}, "structure": {"cell": {"a": 10.077, "b": 3.975, "c": 17.489, "beta": 98.64}, "sites": [["Er", "2e", 0.0131, 0.25, 0.1006], ["Er", "2e", 0.3112, 0.25, 0.4797], ["Er", "2e", 0.3124, 0.25, 0.7793], ["Er", "2e", 0.3758, 0.25, 0.0701], ["Er", "2e", 0.6699, 0.25, 0.7183], ["Er", "2e", 0.9515, 0.25, 0.3852], ["S", "2e", 0.1328, 0.25, 0.969], ["S", "2e", 0.1815, 0.25, 0.3187], ["S", "2e", 0.2309, 0.25, 0.6273], ["S", "2e", 0.4477, 0.25, 0.9247], ["S", "2e", 0.4928, 0.25, 0.2322], ["S", "2e", 0.5485, 0.25, 0.5759], ["S", "2e", 0.7898, 0.25, 0.8681], ["S", "2e", 0.8624, 0.25, 0.2174], ["S", "2e", 0.8844, 0.25, 0.5323]], "relaxed_in": "r²SCAN", "starting_structure": "a measured one from the Crystallography Open Database"}, "values": {"band_gap_in_HLE17_in_eV": 2.01, "excess_of_the_least_direct_gap_over_the_band_gap_in_HLE17_in_eV": 0}, "notes_on_the_results": {"notes": ["Band gap in HLE17, by VASP, on the structure that r²SCAN gave: 2.01 eV, direct, at Γ.", "Band gap in r²SCAN itself, by our DFT code in the ground state: 1.81 eV, direct, at Γ."]}, "run_times": {"this_calculation": ["VASP, HLE17 ground state and band-edge search (30 atoms, 16 k-points): 49 min on 16 vCPUs (AMD EPYC)."]}}